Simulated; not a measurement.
{"fragment": "MoF", "formula": "MoF", "face": "Mo(111)", "about": "Part of a network of reactions for the thermal atomic layer deposition of Mo on itself. The slab was cut from the crystal at rev-vdW-DF2's lattice (a = 3.149 Å), and is 9.7 Å thick, with its lowest 50% of atoms held. In rev-vdW-DF2 its surface energy is 8% above that of the lowest face that was tried, (110). In rev-vdW-DF2's tests of this slab with Cl, CO and an adatom, a finer k-mesh than the energies' moved an energy of adsorption by up to 0.03 eV (1.5%), a wider cell (where the site was the same) by 0.010 eV (0.6%), and more held layers by 0.06 eV (3.7%), where the percentages are of those energies' mean size.", "method": "Plane-wave PAW DFT. rev-vdW-DF2 made the structures and vibrations, from starts that learned potentials proposed, and r²SCAN+rVV10, optB88-vdW and RPBE are single points on those structures. optB88-vdW is close kin to rev-vdW-DF2, so their agreement shows little, and RPBE has no dispersion, so it binds large fragments too weakly. A star marks what is adsorbed. Each fragment is alone in its cell on a clean face, where a film that grows is crowded and rough. Energies are electronic, with no zero-point energy unless they say so. The slab is Mo84, with its lowest 42 atoms held, in a cell of 1.20 nm² by 25 Å, with a dipole correction. Its k-mesh is 2×2 shifted for structures and 3×3 shifted for energies, which are extrapolated from a Gaussian smearing of 0.2 eV. Each energy had a search for lower electronic states. rev-vdW-DF2's also tested for a magnet, and the other methods have spin only where it found one. Free molecules and solids were relaxed in rev-vdW-DF2 too, in cells and meshes of their own, and each method has one cutoff for them and the slab. Atoms count as bonded within 1.22 times the sum of their covalent radii plus 0.1 Å, and hollows of different stacking aren't told apart. Wavenumbers are with the slab held still, so by the reduced mass the stretch of a bond to one of its atoms is too low, by up to about half where that atom is much the lighter.", "search": "The learned potential PET-MAD relaxed 40 starts, which were made by docking it at random sites. It then tried 16 changes to the lowest. Another learned potential relaxed 48 more starts. DFT relaxed 2 of the proposed structures.", "known_errors": ["Against 9 binding energies of H, O and small molecules on Ru, Rh and Ir, derived from measurements, the mean absolute error was 0.33 eV (29% of the mean size) in rev-vdW-DF2, 0.49 (43%) in r²SCAN+rVV10, 0.33 (29%) in optB88-vdW and 0.29 (25%) in RPBE. In rev-vdW-DF2, all of them were too strong. RPBE's error is mostly that of NH₃ and two alkanes, which it binds too weakly or not at all. In rev-vdW-DF2, 7 differences between them of over 0.2 eV (0.61 on average) were 25% off, and 100% had the right sign. So rev-vdW-DF2 missed our pass mark (0.2 eV and 25%, with differences under 50% off and 85% right in sign). Trends between faces are barely tested. No measured case had a halogen, a precursor or a large ligand, or was on Mo or a compound.", "In all 26 whole reactions that were checked against tabulated enthalpies (of metal halides, carbonyls and RuO₄), all four methods put the way from the gaseous precursor to the film too far uphill, by a mean 1.6 to 1.9 eV a molecule (47% to 57% of the mean size). Their spread doesn't show this error, and how it's shared among the steps is unknown.", "A random 75 early fragments were searched again, about three times as hard and from another seed. In rev-vdW-DF2 that found a state over 0.1 eV lower (3% of a mean formation energy) in 6 of them, by at most 0.8 eV. The larger ones among them had had about 50 to 65 starts on PET-MAD, where later ones have 112."], "first_starts_that_became_something_else_on_PET-MAD": {"Mo* + F*": 2}, "formation_energy_eV": {"reaction": "Mo(solid) + HF(g) → MoF* + 0.5 H2(g)", "rev-vdW-DF2": -1.57, "r²SCAN+rVV10": -1.75, "optB88-vdW": -1.65, "RPBE": -1.38, "range": "0.37 eV, 23% of their mean size (0.18 eV without RPBE)", "signs": "agree"}, "in_rev-vdW-DF2": {"bonded": "Mo to 7 Mo; F to 1 Mo", "bonds_to_the_slab_Å": {"Mo1–Mo(s)": [2.45, 2.63, 2.65, 2.71, 3.03, 3.03, 3.06], "F2–Mo(s)": [2.14]}, "own_bonds_Å": {"Mo1–F2": 2.09}, "bader_charge_e": -0.5, "bader_charges_e": {"Mo1": 0.21, "F2": -0.71}, "work_function_eV": {"clean": 4.27, "with_it": 4.46}, "d_band_centre_of_the_bonded_atoms_when_clean_eV": -0.17, "largest_move_of_a_slab_atom_Å": 0.14, "wavenumbers_cm-1": "99 136 141 205 222 433", "poses_and_their_eV_above_it_on_the_structures_mesh": [["Mo to 7 Mo; F to 1 Mo", 0.0], ["Mo to 7 Mo", 0.07]], "structure_Å": "Mo1 0.00 0.00 0.88; F2 -1.13 -1.29 2.08; Mo(s) 0.00 -0.01 -1.56; Mo(s) 0.85 -2.44 -0.70; Mo(s) 1.73 1.98 -0.69; Mo(s) -2.54 0.49 -0.70; Mo(s) 2.48 -0.44 0.07; Mo(s) -1.71 -1.97 0.13; Mo(s) -0.78 2.38 0.07"}, "run_times": ["a search for a fragment's poses with the learned potential PET-MAD (86 atoms): 208 s on 16 vCPUs (Intel Xeon).", "relaxations with a learned potential, and not DFT (86 atoms): 9 s on one shared H100.", "rev-vdW-DF2 relaxation of a slab, 3 runs (84 to 86 atoms): 71 to 195 s each on 16 vCPUs (AMD EPYC, Intel Xeon).", "rev-vdW-DF2 single point on a slab, with a search for lower electronic states, 4 runs (84 to 86 atoms): 55 to 1,699 s each on 16 vCPUs (AMD EPYC, Intel Xeon).", "r²SCAN+rVV10 single point on a slab, with a search for lower electronic states, 2 runs (84 to 86 atoms): 183 to 721 s each on 16 vCPUs (AMD EPYC, Intel Xeon).", "optB88-vdW single point on a slab, with a search for lower electronic states, 2 runs (84 to 86 atoms): 81 to 240 s each on 16 vCPUs (Intel Xeon).", "RPBE single point on a slab, with a search for lower electronic states, 2 runs (84 to 86 atoms): 71 to 168 s each on 16 vCPUs (Intel Xeon).", "rev-vdW-DF2 force constants of an adsorbate by finite differences in the DFT code (86 atoms): 677 s on 16 vCPUs (Intel Xeon)."]}